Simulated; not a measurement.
{"material": "amorphous Nb₂Zr₂O₉ on GaN", "family": "amorphous insulators on GaN and silicon carbide", "design": {"channel": "GaN", "host": "Zr", "guest": "Nb", "share": 0.5, "nitrogen": 0}, "what": "one periodic stack of amorphous Nb₂Zr₂O₉ and GaN(0001), with two interfaces", "formula": "Ga120Nb16Zr16H18N120O81", "method": "Quenched from the melt with the learned potential PET-MAD, and partly relaxed in r²SCAN with the channel's inner planes held. The barriers use this stack's line-up, HSE06 edges for the channel, and dielectric-dependent PBE0 edges for the vibrating glass. The channel is two mirrored halves, whose backs are capped with hydrogen and face each other across a gap.", "check_against_measurements": {"summary": "Barriers for holes were compared with 18 photoemission values from three groups, mostly of simple oxides on GaN. A change of insulator within one group's values was 0.63 eV off, against 1.03 eV for predicting no change, but among the metal oxides alone it was hardly better than predicting no change. Barriers for electrons failed the same check (1.6 eV off, no better than no change), and oxynitrides, the interface's own dipole and the other properties are unchecked.", "properties": {"barrier for holes": {"bar": "missed, with an error in a change of 0.63 eV, where 0.5 was allowed and predicting no change gives 1.03", "least_change_taken_as_resolved": "0.65 eV"}}, "failed": {"barrier for electrons": "an error in a change of 1.63 eV, against a bar of 0.50 and 1.60 for predicting no change"}}, "known_limit": "Against 12 measured cases on GaN and SiC, ten of this method's conduction edges were within about 0.8 eV, as often high as low. MgO's was about 3 eV too low, and that of an oxide of Al and Ti 1.5 eV too high. So a change in the barrier for electrons between insulators was no better than predicting none.", "caveats": ["By our own rule, a cell is partly crystallised if its cations' strongest Bragg peak is over half a perfect crystal's. Glassy ones have 0.15 to 0.4 of it, and some lie between.", "The hybrid's gaps of these glasses can miss those of real films by about 2 eV either way. Silica's is 9.9 eV against a measured 8.9 (Afanas'ev and Stesmans, 2000), and MgO's barriers on GaN are 2.3 eV for holes and 0.1 for electrons, against a measured 1.2 and 2.8 (Supardan and colleagues, 2019)."], "against_photoemission": "This very pair wasn't compared. In the check's ZrO₂ on GaN, the insulator's conduction edge over the channel's valence edge is 0.32 eV below one group's measured value, and the barrier for holes is 0.75 eV above one group's measured value. This design may miss by another amount.", "quench_ps": 13.8, "partly_crystallised": false, "strongest_bragg_peak_of_the_cations": 0.301, "barriers_ev": {"electrons": 1.338, "holes": 0.85}, "r2scan_gap_at_one_k_point_ev": 2.369, "largest_force_left_ev_angstrom": 0.316, "structure_from_learned_potential": {"lattice_angstrom": [[9.567, 5.524, 0.0], [-9.567, 5.524, 0.0], [0.0, 0.0, 46.86]], "sites_fractional": [["Ga", 0.0004, 0.5028, 0.5974], ["Ga", 0.1641, 0.832, 0.6011], ["Ga", 0.9981, 0.0021, 0.5979], ["Ga", 0.1664, 0.3344, 0.5973], ["Ga", 0.3307, 0.6692, 0.5995], ["Ga", 0.3302, 0.1649, 0.599], ["Ga", 0.4967, 0.5026, 0.6002], ["Ga", 0.6613, 0.8326, 0.6007], ["Ga", 0.4977, 1.0, 0.5983], ["Ga", 0.662, 0.3293, 0.596], ["Ga", 0.8283, 0.6688, 0.5971], ["Ga", 0.8336, 0.1664, 0.5968], ["N", 0.1663, 0.6688, 0.5847], ["N", 0.3305, 0.9992, 0.5859], ["N", 0.1662, 0.1675, 0.5842], ["N", 0.3317, 0.503, 0.5853], ["N", 0.4974, 0.8336, 0.5854], ["N", 0.4954, 0.3342, 0.5859], ["N", 0.6614, 0.6678, 0.5849], ["N", 0.8286, 0.9965, 0.5852], ["N", 0.6649, 0.1641, 0.5838], ["N", 0.8301, 0.5005, 0.5847], ["N", 0.9988, 0.8346, 0.5858], ["N", 0.9997, 0.3345, 0.5848], ["Ga", 0.1675, 0.6676, 0.5435], ["Ga", 0.3327, 0.9995, 0.5438], ["Ga", 0.1669, 0.1668, 0.543], ["Ga", 0.3337, 0.5011, 0.5436], ["Ga", 0.4999, 0.833, 0.5437], ["Ga", 0.4986, 0.3338, 0.5436], ["Ga", 0.6654, 0.6669, 0.5435], ["Ga", 0.8321, 0.9985, 0.5434], ["Ga", 0.6661, 0.1657, 0.5426], ["Ga", 0.8333, 0.5004, 0.543], ["Ga", 0.0007, 0.8336, 0.5437], ["Ga", 0.0003, 0.3337, 0.543], ["N", 0.0, 0.5, 0.5297], ["N", 0.1667, 0.8333, 0.5297], ["N", 0.0, 0.0, 0.5297], ["N", 0.1667, 0.3333, 0.5297], ["N", 0.3333, 0.6667, 0.5297], ["N", 0.3333, 0.1667, 0.5297], ["N", 0.5, 0.5, 0.5297], ["N", 0.6667, 0.8333, 0.5297], ["N", 0.5, 0.0, 0.5297], ["N", 0.6667, 0.3333, 0.5297], ["N", 0.8333, 0.6667, 0.5297], ["N", 0.8333, 0.1667, 0.5297], ["Ga", 0.0, 0.5, 0.4879], ["Ga", 0.1667, 0.8333, 0.4879], ["Ga", 0.0, 0.0, 0.4879], ["Ga", 0.1667, 0.3333, 0.4879], ["Ga", 0.3333, 0.6667, 0.4879], ["Ga", 0.3333, 0.1667, 0.4879], ["Ga", 0.5, 0.5, 0.4879], ["Ga", 0.6667, 0.8333, 0.4879], ["Ga", 0.5, 0.0, 0.4879], ["Ga", 0.6667, 0.3333, 0.4879], ["Ga", 0.8333, 0.6667, 0.4879], ["Ga", 0.8333, 0.1667, 0.4879], ["N", 0.1667, 0.6667, 0.4742], ["N", 0.3333, 1.0, 0.4742], ["N", 0.1667, 0.1667, 0.4742], ["N", 0.3333, 0.5, 0.4742], ["N", 0.5, 0.8333, 0.4742], ["N", 0.5, 0.3333, 0.4742], ["N", 0.6667, 0.6667, 0.4742], ["N", 0.8333, 1.0, 0.4742], ["N", 0.6667, 0.1667, 0.4742], ["N", 0.8333, 0.5, 0.4742], ["N", 0.0, 0.8333, 0.4742], ["N", 1.0, 0.3333, 0.4742], ["Ga", 0.1667, 0.6667, 0.4325], ["Ga", 0.3333, 1.0, 0.4325], ["Ga", 0.1667, 0.1667, 0.4325], ["Ga", 0.3333, 0.5, 0.4325], ["Ga", 0.5, 0.8333, 0.4325], ["Ga", 0.5, 0.3333, 0.4325], ["Ga", 0.6667, 0.6667, 0.4325], ["Ga", 0.8333, 1.0, 0.4325], ["Ga", 0.6667, 0.1667, 0.4325], ["Ga", 0.8333, 0.5, 0.4325], ["Ga", 0.0, 0.8333, 0.4325], ["Ga", 1.0, 0.3333, 0.4325], ["N", 0.0, 0.5, 0.4188], ["N", 0.1667, 0.8333, 0.4188], ["N", 0.0, 0.0, 0.4188], ["N", 0.1667, 0.3333, 0.4188], ["N", 0.3333, 0.6667, 0.4188], ["N", 0.3333, 0.1667, 0.4188], ["N", 0.5, 0.5, 0.4188], ["N", 0.6667, 0.8333, 0.4188], ["N", 0.5, 0.0, 0.4188], ["N", 0.6667, 0.3333, 0.4188], ["N", 0.8333, 0.6667, 0.4188], ["N", 0.8333, 0.1667, 0.4188], ["Ga", 0.0, 0.5, 0.3771], ["Ga", 0.1667, 0.8333, 0.3771], ["Ga", 0.0, 0.0, 0.3771], ["Ga", 0.1667, 0.3333, 0.3771], ["Ga", 0.3333, 0.6667, 0.3771], ["Ga", 0.3333, 0.1667, 0.3771], ["Ga", 0.5, 0.5, 0.3771], ["Ga", 0.6667, 0.8333, 0.3771], ["Ga", 0.5, 0.0, 0.3771], ["Ga", 0.6667, 0.3333, 0.3771], ["Ga", 0.8333, 0.6667, 0.3771], ["Ga", 0.8333, 0.1667, 0.3771], ["N", 0.1667, 0.6667, 0.3634], ["N", 0.3333, 1.0, 0.3634], ["N", 0.1667, 0.1667, 0.3634], ["N", 0.3333, 0.5, 0.3634], ["N", 0.5, 0.8333, 0.3634], ["N", 0.5, 0.3333, 0.3634], ["N", 0.6667, 0.6667, 0.3634], ["N", 0.8333, 1.0, 0.3634], ["N", 0.6667, 0.1667, 0.3634], ["N", 0.8333, 0.5, 0.3634], ["N", 0.0, 0.8333, 0.3634], ["N", 1.0, 0.3333, 0.3634], ["H", 0.3333, 1.0, 0.3416], ["H", 0.1667, 0.1667, 0.3416], ["H", 0.3333, 0.5, 0.3416], ["H", 0.5, 0.8333, 0.3416], ["H", 0.6667, 0.6667, 0.3416], ["H", 0.6667, 0.1667, 0.3416], ["H", 0.8333, 0.5, 0.3416], ["H", 0.0, 0.8333, 0.3416], ["H", 1.0, 0.3333, 0.3416], ["Ga", 0.0019, 0.5035, 0.9986], ["Ga", 0.1681, 0.8333, 0.9994], ["Ga", 0.0041, 0.0009, 0.0019], ["Ga", 0.1718, 0.3378, 0.0009], ["Ga", 0.3354, 0.6678, 0.9997], ["Ga", 0.3348, 0.168, 0.9996], ["Ga", 0.5052, 0.5053, 0.0006], ["Ga", 0.6724, 0.837, 0.0007], ["Ga", 0.5033, 0.0011, 0.9999], ["Ga", 0.6676, 0.3337, 0.0019], ["Ga", 0.8367, 0.669, 0.9996], ["Ga", 0.8358, 0.1686, 0.0005], ["N", 0.1698, 0.6686, 0.0134], ["N", 0.3359, 0.0012, 0.0131], ["N", 0.171, 0.1705, 0.014], ["N", 0.3384, 0.5046, 0.0145], ["N", 0.5038, 0.8356, 0.013], ["N", 0.4993, 0.3354, 0.0136], ["N", 0.6713, 0.6702, 0.0142], ["N", 0.838, 0.0033, 0.014], ["N", 0.6685, 0.166, 0.0143], ["N", 0.8337, 0.5011, 0.0135], ["N", 0.0023, 0.8326, 0.0143], ["N", 0.0026, 0.3366, 0.0129], ["Ga", 0.1672, 0.6669, 0.055], ["Ga", 0.3335, 0.9999, 0.055], ["Ga", 0.1679, 0.1676, 0.0556], ["Ga", 0.3344, 0.5011, 0.0556], ["Ga", 0.5003, 0.8334, 0.0551], ["Ga", 0.4993, 0.3336, 0.0554], ["Ga", 0.6675, 0.667, 0.0555], ["Ga", 0.8339, 0.0005, 0.0556], ["Ga", 0.6667, 0.166, 0.0557], ["Ga", 0.8339, 0.5006, 0.0552], ["Ga", 0.0003, 0.8326, 0.0555], ["Ga", 0.0004, 0.3342, 0.055], ["N", 0.0, 0.5, 0.0691], ["N", 0.1667, 0.8333, 0.0691], ["N", 0.0, 0.0, 0.0691], ["N", 0.1667, 0.3333, 0.0691], ["N", 0.3333, 0.6667, 0.0691], ["N", 0.3333, 0.1667, 0.0691], ["N", 0.5, 0.5, 0.0691], ["N", 0.6667, 0.8333, 0.0691], ["N", 0.5, 0.0, 0.0691], ["N", 0.6667, 0.3333, 0.0691], ["N", 0.8333, 0.6667, 0.0691], ["N", 0.8333, 0.1667, 0.0691], ["Ga", 0.0, 0.5, 0.1108], ["Ga", 0.1667, 0.8333, 0.1108], ["Ga", 0.0, 0.0, 0.1108], ["Ga", 0.1667, 0.3333, 0.1108], ["Ga", 0.3333, 0.6667, 0.1108], ["Ga", 0.3333, 0.1667, 0.1108], ["Ga", 0.5, 0.5, 0.1108], ["Ga", 0.6667, 0.8333, 0.1108], ["Ga", 0.5, 0.0, 0.1108], ["Ga", 0.6667, 0.3333, 0.1108], ["Ga", 0.8333, 0.6667, 0.1108], ["Ga", 0.8333, 0.1667, 0.1108], ["N", 0.1667, 0.6667, 0.1245], ["N", 0.3333, 1.0, 0.1245], ["N", 0.1667, 0.1667, 0.1245], ["N", 0.3333, 0.5, 0.1245], ["N", 0.5, 0.8333, 0.1245], ["N", 0.5, 0.3333, 0.1245], ["N", 0.6667, 0.6667, 0.1245], ["N", 0.8333, 1.0, 0.1245], ["N", 0.6667, 0.1667, 0.1245], ["N", 0.8333, 0.5, 0.1245], ["N", 0.0, 0.8333, 0.1245], ["N", 1.0, 0.3333, 0.1245], ["Ga", 0.1667, 0.6667, 0.1663], ["Ga", 0.3333, 1.0, 0.1663], ["Ga", 0.1667, 0.1667, 0.1663], ["Ga", 0.3333, 0.5, 0.1663], ["Ga", 0.5, 0.8333, 0.1663], ["Ga", 0.5, 0.3333, 0.1663], ["Ga", 0.6667, 0.6667, 0.1663], ["Ga", 0.8333, 1.0, 0.1663], ["Ga", 0.6667, 0.1667, 0.1663], ["Ga", 0.8333, 0.5, 0.1663], ["Ga", 0.0, 0.8333, 0.1663], ["Ga", 1.0, 0.3333, 0.1663], ["N", 0.0, 0.5, 0.1799], ["N", 0.1667, 0.8333, 0.1799], ["N", 0.0, 0.0, 0.1799], ["N", 0.1667, 0.3333, 0.1799], ["N", 0.3333, 0.6667, 0.1799], ["N", 0.3333, 0.1667, 0.1799], ["N", 0.5, 0.5, 0.1799], ["N", 0.6667, 0.8333, 0.1799], ["N", 0.5, 0.0, 0.1799], ["N", 0.6667, 0.3333, 0.1799], ["N", 0.8333, 0.6667, 0.1799], ["N", 0.8333, 0.1667, 0.1799], ["Ga", 0.0, 0.5, 0.2217], ["Ga", 0.1667, 0.8333, 0.2217], ["Ga", 0.0, 0.0, 0.2217], ["Ga", 0.1667, 0.3333, 0.2217], ["Ga", 0.3333, 0.6667, 0.2217], ["Ga", 0.3333, 0.1667, 0.2217], ["Ga", 0.5, 0.5, 0.2217], ["Ga", 0.6667, 0.8333, 0.2217], ["Ga", 0.5, 0.0, 0.2217], ["Ga", 0.6667, 0.3333, 0.2217], ["Ga", 0.8333, 0.6667, 0.2217], ["Ga", 0.8333, 0.1667, 0.2217], ["N", 0.1667, 0.6667, 0.2354], ["N", 0.3333, 1.0, 0.2354], ["N", 0.1667, 0.1667, 0.2354], ["N", 0.3333, 0.5, 0.2354], ["N", 0.5, 0.8333, 0.2354], ["N", 0.5, 0.3333, 0.2354], ["N", 0.6667, 0.6667, 0.2354], ["N", 0.8333, 1.0, 0.2354], ["N", 0.6667, 0.1667, 0.2354], ["N", 0.8333, 0.5, 0.2354], ["N", 0.0, 0.8333, 0.2354], ["N", 1.0, 0.3333, 0.2354], ["H", 0.3333, 1.0, 0.2571], ["H", 0.1667, 0.1667, 0.2571], ["H", 0.3333, 0.5, 0.2571], ["H", 0.5, 0.8333, 0.2571], ["H", 0.6667, 0.6667, 0.2571], ["H", 0.6667, 0.1667, 0.2571], ["H", 0.8333, 0.5, 0.2571], ["H", 0.0, 0.8333, 0.2571], ["H", 1.0, 0.3333, 0.2571], ["O", 0.8334, 0.1688, 0.6366], ["O", 0.1649, 0.5978, 0.8314], ["O", 0.3122, 0.5073, 0.8532], ["O", 0.8536, 0.093, 0.7283], ["O", 0.0861, 0.9699, 0.8571], ["O", 0.2145, 0.3697, 0.9627], ["Zr", 0.6613, 0.6687, 0.6662], ["Nb", 0.6906, 0.703, 0.9388], ["O", 0.7781, 0.3185, 0.6823], ["Zr", 0.4851, 0.8397, 0.6673], ["O", 0.9589, 0.5968, 0.6877], ["O", 0.8304, 0.6845, 0.9601], ["Nb", 0.4024, 0.2592, 0.8153], ["O", 0.6556, 0.7149, 0.846], ["O", 0.3503, 0.6673, 0.9603], ["O", 0.1941, 0.7983, 0.8609], ["O", 0.9606, 0.0695, 0.9177], ["Nb", 0.0186, 0.0659, 0.8772], ["O", 0.4794, 0.656, 0.6843], ["Zr", 0.2825, 0.0053, 0.8728], ["O", 0.4875, 0.5188, 0.6395], ["O", 0.5034, 0.6796, 0.9203], ["O", 0.1877, 0.3336, 0.6371], ["Nb", 0.3387, 0.3724, 0.8775], ["O", 0.0015, 0.5248, 0.8903], ["Zr", 0.492, 0.9991, 0.8105], ["O", 0.1618, 0.8371, 0.9599], ["O", 0.6333, 0.9631, 0.9116], ["O", 0.5185, 0.0059, 0.638], ["O", 0.3988, 0.3783, 0.9158], ["Nb", 0.9145, 0.9762, 0.7157], ["O", 0.0855, 0.851, 0.8036], ["O", 0.7994, 0.5879, 0.7471], ["O", 0.0423, 0.0098, 0.9637], ["O", 0.6015, 0.2434, 0.9072], ["O", 0.5891, 0.8915, 0.8307], ["O", 0.9043, 0.6608, 0.8462], ["O", 0.9618, 0.9094, 0.7471], ["O", 0.3181, 0.8012, 0.6922], ["O", 0.798, 0.5297, 0.9152], ["Zr", 0.268, 0.5, 0.8105], ["Nb", 0.6364, 0.7826, 0.8033], ["O", 0.5113, 0.9541, 0.7361], ["O", 0.75, 0.7776, 0.9035], ["O", 0.2513, 0.6101, 0.7484], ["O", 0.2438, 0.4744, 0.9036], ["O", 0.7306, 0.4008, 0.857], ["Nb", 0.5007, 0.1556, 0.9394], ["O", 0.6868, 0.5151, 0.6859], ["O", 0.6896, 0.9036, 0.7746], ["O", 0.1046, 0.7354, 0.7491], ["O", 0.9948, 0.5183, 0.6364], ["O", 0.3056, 0.1485, 0.6391], ["Nb", 0.3191, 0.4889, 0.6667], ["Zr", 0.6313, 0.8371, 0.874], ["O", 0.644, 0.0189, 0.6845], ["Zr", 0.6964, 0.5577, 0.8379], ["Zr", 0.775, 0.4438, 0.72], ["O", 0.8229, 0.1571, 0.9613], ["Nb", 0.0632, 0.534, 0.7625], ["O", 0.795, 0.6506, 0.6365], ["O", 0.6256, 0.2878, 0.9642], ["O", 0.1773, 0.5072, 0.681], ["O", 0.0165, 0.0438, 0.6363], ["O", 0.0789, 0.0679, 0.693], ["O", 0.2938, 0.3303, 0.6845], ["Nb", 0.149, 0.9854, 0.9371], ["O", 0.6996, 0.8469, 0.9609], ["O", 0.6578, 0.1282, 0.789], ["O", 0.5205, 0.4681, 0.8653], ["O", 0.9384, 0.4207, 0.7361], ["O", 0.6558, 0.2591, 0.7356], ["O", 0.9743, 0.587, 0.7932], ["O", 0.1596, 0.8123, 0.6395], ["O", 0.7829, 0.8275, 0.6943], ["O", 0.8303, 0.006, 0.8677], ["Nb", 0.1699, 0.1652, 0.6581], ["O", 0.3872, 0.1148, 0.7951], ["O", 0.3546, 0.9878, 0.9141], ["O", 0.6665, 0.3091, 0.6351], ["O", 0.5799, 0.4083, 0.8094], ["O", 0.2856, 0.3261, 0.8042], ["Zr", 0.2187, 0.6168, 0.8751], ["O", 0.2055, 0.107, 0.9033], ["Zr", 0.4169, 0.8208, 0.9266], ["Zr", 0.1431, 0.6705, 0.6672], ["O", 0.4432, 0.0486, 0.8482], ["O", 0.5258, 0.5357, 0.9609], ["O", 0.5005, 0.9962, 0.9589], ["O", 0.4213, 0.7801, 0.8815], ["O", 0.1252, 0.2477, 0.8667], ["Zr", 0.6877, 0.1049, 0.7485], ["O", 0.3526, 0.8443, 0.7864], ["O", 0.3411, 0.2144, 0.8549], ["O", 0.2162, 0.7031, 0.9157], ["O", 0.0938, 0.4183, 0.787], ["O", 0.328, 0.676, 0.6396], ["Zr", 0.0151, 0.6486, 0.929], ["O", 0.457, 0.6359, 0.7953], ["O", 0.6399, 0.817, 0.6402], ["O", 0.3368, 0.1453, 0.9588], ["O", 0.8489, 0.253, 0.9027], ["Nb", 0.8142, 0.1013, 0.9242], ["Zr", 0.9344, 0.7434, 0.7706], ["Nb", 0.6938, 0.1622, 0.6581], ["O", 0.0363, 0.8365, 0.9138], ["Nb", 0.3473, 0.4966, 0.9375], ["O", 0.9961, 0.5285, 0.9608], ["Zr", 0.8175, 0.4939, 0.6559], ["Nb", 0.7951, 0.395, 0.892], ["O", 0.765, 0.7067, 0.7993], ["Zr", 0.3169, 0.8098, 0.7443], ["Nb", 0.0686, 0.7159, 0.8279]]}, "structure_after_r2scan": {"lattice_angstrom": [[9.567, 5.524, 0.0], [-9.567, 5.524, 0.0], [0.0, 0.0, 46.86]], "sites_fractional": [["Ga", 0.9993, 0.5006, 0.5975], ["Ga", 0.1627, 0.8295, 0.6008], ["Ga", 0.9974, 0.0002, 0.5979], ["Ga", 0.1656, 0.3319, 0.5973], ["Ga", 0.3294, 0.6658, 0.5992], ["Ga", 0.329, 0.1625, 0.5993], ["Ga", 0.4961, 0.5003, 0.6001], ["Ga", 0.6611, 0.8302, 0.6005], ["Ga", 0.4973, 0.9979, 0.5981], ["Ga", 0.6614, 0.3272, 0.5964], ["Ga", 0.8278, 0.6663, 0.5974], ["Ga", 0.8323, 0.1642, 0.5973], ["N", 0.1652, 0.6663, 0.5845], ["N", 0.3299, 0.9974, 0.5859], ["N", 0.1658, 0.1658, 0.5842], ["N", 0.331, 0.5002, 0.5851], ["N", 0.4967, 0.8313, 0.5853], ["N", 0.4948, 0.3318, 0.586], ["N", 0.6611, 0.6655, 0.5849], ["N", 0.8282, 0.9954, 0.5853], ["N", 0.6647, 0.1625, 0.5838], ["N", 0.8292, 0.4983, 0.5847], ["N", 0.9975, 0.8326, 0.5857], ["N", 0.9986, 0.3321, 0.585], ["Ga", 0.1673, 0.6673, 0.5434], ["Ga", 0.3326, 0.9994, 0.5439], ["Ga", 0.167, 0.1666, 0.5431], ["Ga", 0.3336, 0.5007, 0.5436], ["Ga", 0.4998, 0.8329, 0.5438], ["Ga", 0.4986, 0.3335, 0.5438], ["Ga", 0.6655, 0.6667, 0.5436], ["Ga", 0.8321, 0.9985, 0.5435], ["Ga", 0.6662, 0.1656, 0.5427], ["Ga", 0.8331, 0.5002, 0.5431], ["Ga", 0.0004, 0.8334, 0.5438], ["Ga", 0.0001, 0.3334, 0.5432], ["N", 0.0, 0.5, 0.5297], ["N", 0.1667, 0.8333, 0.5297], ["N", 0.0, 0.0, 0.5297], ["N", 0.1667, 0.3333, 0.5297], ["N", 0.3333, 0.6667, 0.5297], ["N", 0.3333, 0.1667, 0.5297], ["N", 0.5, 0.5, 0.5297], ["N", 0.6667, 0.8333, 0.5297], ["N", 0.5, 0.0, 0.5297], ["N", 0.6667, 0.3333, 0.5297], ["N", 0.8333, 0.6667, 0.5297], ["N", 0.8333, 0.1667, 0.5297], ["Ga", 0.0, 0.5, 0.4879], ["Ga", 0.1667, 0.8333, 0.4879], ["Ga", 0.0, 0.0, 0.4879], ["Ga", 0.1667, 0.3333, 0.4879], ["Ga", 0.3333, 0.6667, 0.4879], ["Ga", 0.3333, 0.1667, 0.4879], ["Ga", 0.5, 0.5, 0.4879], ["Ga", 0.6667, 0.8333, 0.4879], ["Ga", 0.5, 0.0, 0.4879], ["Ga", 0.6667, 0.3333, 0.4879], ["Ga", 0.8333, 0.6667, 0.4879], ["Ga", 0.8333, 0.1667, 0.4879], ["N", 0.1667, 0.6667, 0.4742], ["N", 0.3333, 1.0, 0.4742], ["N", 0.1667, 0.1667, 0.4742], ["N", 0.3333, 0.5, 0.4742], ["N", 0.5, 0.8333, 0.4742], ["N", 0.5, 0.3333, 0.4742], ["N", 0.6667, 0.6667, 0.4742], ["N", 0.8333, 1.0, 0.4742], ["N", 0.6667, 0.1667, 0.4742], ["N", 0.8333, 0.5, 0.4742], ["N", 0.0, 0.8333, 0.4742], ["N", 1.0, 0.3333, 0.4742], ["Ga", 0.1667, 0.6667, 0.4325], ["Ga", 0.3333, 1.0, 0.4325], ["Ga", 0.1667, 0.1667, 0.4325], ["Ga", 0.3333, 0.5, 0.4325], ["Ga", 0.5, 0.8333, 0.4325], ["Ga", 0.5, 0.3333, 0.4325], ["Ga", 0.6667, 0.6667, 0.4325], ["Ga", 0.8333, 1.0, 0.4325], ["Ga", 0.6667, 0.1667, 0.4325], ["Ga", 0.8333, 0.5, 0.4325], ["Ga", 0.0, 0.8333, 0.4325], ["Ga", 1.0, 0.3333, 0.4325], ["N", 0.0, 0.5, 0.4188], ["N", 0.1667, 0.8333, 0.4188], ["N", 0.0, 0.0, 0.4188], ["N", 0.1667, 0.3333, 0.4188], ["N", 0.3333, 0.6667, 0.4188], ["N", 0.3333, 0.1667, 0.4188], ["N", 0.5, 0.5, 0.4188], ["N", 0.6667, 0.8333, 0.4188], ["N", 0.5, 0.0, 0.4188], ["N", 0.6667, 0.3333, 0.4188], ["N", 0.8333, 0.6667, 0.4188], ["N", 0.8333, 0.1667, 0.4188], ["Ga", 0.0, 0.5, 0.3771], ["Ga", 0.1667, 0.8333, 0.3771], ["Ga", 0.0, 0.0, 0.3771], ["Ga", 0.1667, 0.3333, 0.3771], ["Ga", 0.3333, 0.6667, 0.3771], ["Ga", 0.3333, 0.1667, 0.3771], ["Ga", 0.5, 0.5, 0.3771], ["Ga", 0.6667, 0.8333, 0.3771], ["Ga", 0.5, 0.0, 0.3771], ["Ga", 0.6667, 0.3333, 0.3771], ["Ga", 0.8333, 0.6667, 0.3771], ["Ga", 0.8333, 0.1667, 0.3771], ["N", 0.1667, 0.6667, 0.3634], ["N", 0.3333, 1.0, 0.3634], ["N", 0.1667, 0.1667, 0.3634], ["N", 0.3333, 0.5, 0.3634], ["N", 0.5, 0.8333, 0.3634], ["N", 0.5, 0.3333, 0.3634], ["N", 0.6667, 0.6667, 0.3634], ["N", 0.8333, 1.0, 0.3634], ["N", 0.6667, 0.1667, 0.3634], ["N", 0.8333, 0.5, 0.3634], ["N", 0.0, 0.8333, 0.3634], ["N", 1.0, 0.3333, 0.3634], ["H", 0.3333, 1.0, 0.3416], ["H", 0.1667, 0.1667, 0.3416], ["H", 0.3333, 0.5, 0.3416], ["H", 0.5, 0.8333, 0.3416], ["H", 0.6667, 0.6667, 0.3416], ["H", 0.6667, 0.1667, 0.3416], ["H", 0.8333, 0.5, 0.3416], ["H", 0.0, 0.8333, 0.3416], ["H", 1.0, 0.3333, 0.3416], ["Ga", 0.0019, 0.5028, 0.9985], ["Ga", 0.1684, 0.8333, 0.9999], ["Ga", 0.0049, 0.0014, 0.0022], ["Ga", 0.1737, 0.3382, 0.9999], ["Ga", 0.3359, 0.6673, 0.9993], ["Ga", 0.3354, 0.1684, 0.0], ["Ga", 0.5052, 0.5046, 0.9998], ["Ga", 0.6733, 0.8367, 0.0005], ["Ga", 0.5037, 0.001, 1.0], ["Ga", 0.6682, 0.3332, 0.0018], ["Ga", 0.8377, 0.669, 0.0], ["Ga", 0.8358, 0.1684, 0.0005], ["N", 0.1703, 0.6678, 0.0133], ["N", 0.3365, 0.0016, 0.0134], ["N", 0.172, 0.1716, 0.014], ["N", 0.3395, 0.5047, 0.014], ["N", 0.5042, 0.835, 0.0128], ["N", 0.5004, 0.336, 0.0135], ["N", 0.671, 0.6692, 0.0139], ["N", 0.8383, 0.0032, 0.014], ["N", 0.6688, 0.1658, 0.0144], ["N", 0.8344, 0.5008, 0.0136], ["N", 0.0029, 0.8331, 0.0145], ["N", 0.0043, 0.3363, 0.0124], ["Ga", 0.1672, 0.6667, 0.0549], ["Ga", 0.3336, 0.0001, 0.0551], ["Ga", 0.168, 0.168, 0.0555], ["Ga", 0.3344, 0.501, 0.0553], ["Ga", 0.5002, 0.8333, 0.055], ["Ga", 0.4995, 0.3339, 0.0553], ["Ga", 0.6672, 0.6667, 0.0554], ["Ga", 0.8338, 0.0004, 0.0556], ["Ga", 0.6667, 0.166, 0.0557], ["Ga", 0.8339, 0.5006, 0.0552], ["Ga", 0.0003, 0.8327, 0.0557], ["Ga", 0.0009, 0.3342, 0.0547], ["N", 0.0, 0.5, 0.0691], ["N", 0.1667, 0.8333, 0.0691], ["N", 0.0, 0.0, 0.0691], ["N", 0.1667, 0.3333, 0.0691], ["N", 0.3333, 0.6667, 0.0691], ["N", 0.3333, 0.1667, 0.0691], ["N", 0.5, 0.5, 0.0691], ["N", 0.6667, 0.8333, 0.0691], ["N", 0.5, 0.0, 0.0691], ["N", 0.6667, 0.3333, 0.0691], ["N", 0.8333, 0.6667, 0.0691], ["N", 0.8333, 0.1667, 0.0691], ["Ga", 0.0, 0.5, 0.1108], ["Ga", 0.1667, 0.8333, 0.1108], ["Ga", 0.0, 0.0, 0.1108], ["Ga", 0.1667, 0.3333, 0.1108], ["Ga", 0.3333, 0.6667, 0.1108], ["Ga", 0.3333, 0.1667, 0.1108], ["Ga", 0.5, 0.5, 0.1108], ["Ga", 0.6667, 0.8333, 0.1108], ["Ga", 0.5, 0.0, 0.1108], ["Ga", 0.6667, 0.3333, 0.1108], ["Ga", 0.8333, 0.6667, 0.1108], ["Ga", 0.8333, 0.1667, 0.1108], ["N", 0.1667, 0.6667, 0.1245], ["N", 0.3333, 1.0, 0.1245], ["N", 0.1667, 0.1667, 0.1245], ["N", 0.3333, 0.5, 0.1245], ["N", 0.5, 0.8333, 0.1245], ["N", 0.5, 0.3333, 0.1245], ["N", 0.6667, 0.6667, 0.1245], ["N", 0.8333, 1.0, 0.1245], ["N", 0.6667, 0.1667, 0.1245], ["N", 0.8333, 0.5, 0.1245], ["N", 0.0, 0.8333, 0.1245], ["N", 1.0, 0.3333, 0.1245], ["Ga", 0.1667, 0.6667, 0.1663], ["Ga", 0.3333, 1.0, 0.1663], ["Ga", 0.1667, 0.1667, 0.1663], ["Ga", 0.3333, 0.5, 0.1663], ["Ga", 0.5, 0.8333, 0.1663], ["Ga", 0.5, 0.3333, 0.1663], ["Ga", 0.6667, 0.6667, 0.1663], ["Ga", 0.8333, 1.0, 0.1663], ["Ga", 0.6667, 0.1667, 0.1663], ["Ga", 0.8333, 0.5, 0.1663], ["Ga", 0.0, 0.8333, 0.1663], ["Ga", 1.0, 0.3333, 0.1663], ["N", 0.0, 0.5, 0.1799], ["N", 0.1667, 0.8333, 0.1799], ["N", 0.0, 0.0, 0.1799], ["N", 0.1667, 0.3333, 0.1799], ["N", 0.3333, 0.6667, 0.1799], ["N", 0.3333, 0.1667, 0.1799], ["N", 0.5, 0.5, 0.1799], ["N", 0.6667, 0.8333, 0.1799], ["N", 0.5, 0.0, 0.1799], ["N", 0.6667, 0.3333, 0.1799], ["N", 0.8333, 0.6667, 0.1799], ["N", 0.8333, 0.1667, 0.1799], ["Ga", 0.0, 0.5, 0.2217], ["Ga", 0.1667, 0.8333, 0.2217], ["Ga", 0.0, 0.0, 0.2217], ["Ga", 0.1667, 0.3333, 0.2217], ["Ga", 0.3333, 0.6667, 0.2217], ["Ga", 0.3333, 0.1667, 0.2217], ["Ga", 0.5, 0.5, 0.2217], ["Ga", 0.6667, 0.8333, 0.2217], ["Ga", 0.5, 0.0, 0.2217], ["Ga", 0.6667, 0.3333, 0.2217], ["Ga", 0.8333, 0.6667, 0.2217], ["Ga", 0.8333, 0.1667, 0.2217], ["N", 0.1667, 0.6667, 0.2354], ["N", 0.3333, 1.0, 0.2354], ["N", 0.1667, 0.1667, 0.2354], ["N", 0.3333, 0.5, 0.2354], ["N", 0.5, 0.8333, 0.2354], ["N", 0.5, 0.3333, 0.2354], ["N", 0.6667, 0.6667, 0.2354], ["N", 0.8333, 1.0, 0.2354], ["N", 0.6667, 0.1667, 0.2354], ["N", 0.8333, 0.5, 0.2354], ["N", 0.0, 0.8333, 0.2354], ["N", 1.0, 0.3333, 0.2354], ["H", 0.3333, 1.0, 0.2571], ["H", 0.1667, 0.1667, 0.2571], ["H", 0.3333, 0.5, 0.2571], ["H", 0.5, 0.8333, 0.2571], ["H", 0.6667, 0.6667, 0.2571], ["H", 0.6667, 0.1667, 0.2571], ["H", 0.8333, 0.5, 0.2571], ["H", 0.0, 0.8333, 0.2571], ["H", 1.0, 0.3333, 0.2571], ["O", 0.8279, 0.1628, 0.6371], ["O", 0.1468, 0.602, 0.8317], ["O", 0.296, 0.5098, 0.852], ["O", 0.8306, 0.079, 0.7292], ["O", 0.0743, 0.9625, 0.8588], ["O", 0.2213, 0.3696, 0.9617], ["Zr", 0.6586, 0.6627, 0.6658], ["Nb", 0.6917, 0.696, 0.9392], ["O", 0.7746, 0.314, 0.6831], ["Zr", 0.4835, 0.8352, 0.6668], ["O", 0.9588, 0.5902, 0.6882], ["O", 0.836, 0.683, 0.9605], ["Nb", 0.4111, 0.2906, 0.8174], ["O", 0.6455, 0.7085, 0.8476], ["O", 0.3492, 0.6649, 0.9597], ["O", 0.1932, 0.807, 0.862], ["O", 0.9546, 0.0719, 0.9192], ["Nb", 0.0095, 0.0597, 0.879], ["O", 0.4774, 0.6508, 0.6839], ["Zr", 0.2812, 0.0144, 0.8744], ["O", 0.4854, 0.5139, 0.6392], ["O", 0.5029, 0.6817, 0.9193], ["O", 0.1829, 0.329, 0.6371], ["Nb", 0.317, 0.3704, 0.874], ["O", 0.9903, 0.5266, 0.8907], ["Zr", 0.4998, 0.0197, 0.8171], ["O", 0.1629, 0.8352, 0.9605], ["O", 0.6252, 0.9617, 0.9126], ["O", 0.5184, 0.0029, 0.6377], ["O", 0.4048, 0.394, 0.9097], ["Nb", 0.9032, 0.9742, 0.7153], ["O", 0.0722, 0.8503, 0.8033], ["O", 0.7954, 0.5789, 0.7479], ["O", 0.0417, 0.008, 0.9642], ["O", 0.591, 0.2461, 0.9073], ["O", 0.5926, 0.9008, 0.8339], ["O", 0.8978, 0.6727, 0.8493], ["O", 0.9488, 0.9023, 0.7462], ["O", 0.3181, 0.7983, 0.6885], ["O", 0.7855, 0.5298, 0.9161], ["Zr", 0.2472, 0.5021, 0.8078], ["Nb", 0.6287, 0.7898, 0.8058], ["O", 0.4766, 0.9359, 0.7411], ["O", 0.7478, 0.773, 0.9042], ["O", 0.2312, 0.5921, 0.7668], ["O", 0.2333, 0.4764, 0.9036], ["O", 0.7227, 0.4064, 0.8571], ["Nb", 0.4988, 0.1574, 0.94], ["O", 0.6857, 0.5117, 0.6864], ["O", 0.6727, 0.9066, 0.7762], ["O", 0.0935, 0.7189, 0.7545], ["O", 0.9915, 0.5114, 0.6363], ["O", 0.3039, 0.1467, 0.6392], ["Nb", 0.3166, 0.4857, 0.6664], ["Zr", 0.622, 0.828, 0.8765], ["O", 0.6336, 0.0151, 0.6856], ["Zr", 0.695, 0.5605, 0.8352], ["Zr", 0.7653, 0.4321, 0.7206], ["O", 0.8158, 0.1548, 0.9615], ["Nb", 0.0213, 0.513, 0.7708], ["O", 0.7931, 0.6436, 0.6366], ["O", 0.6283, 0.2895, 0.964], ["O", 0.1759, 0.5027, 0.6815], ["O", 0.0154, 0.0392, 0.6363], ["O", 0.0671, 0.0727, 0.6932], ["O", 0.2949, 0.3275, 0.6839], ["Nb", 0.1498, 0.9832, 0.9381], ["O", 0.6986, 0.8392, 0.961], ["O", 0.6527, 0.1331, 0.7906], ["O", 0.4891, 0.4409, 0.8517], ["O", 0.9238, 0.411, 0.7403], ["O", 0.6417, 0.2453, 0.7349], ["O", 0.9357, 0.5791, 0.7981], ["O", 0.1527, 0.8059, 0.6389], ["O", 0.7755, 0.8251, 0.6936], ["O", 0.8225, 0.0006, 0.8703], ["Nb", 0.1674, 0.1634, 0.6581], ["O", 0.3937, 0.1294, 0.8037], ["O", 0.3466, 0.9891, 0.9158], ["O", 0.6663, 0.3056, 0.6354], ["O", 0.5901, 0.4197, 0.8044], ["O", 0.2848, 0.3411, 0.803], ["Zr", 0.2083, 0.6207, 0.8754], ["O", 0.1967, 0.1049, 0.9046], ["Zr", 0.4087, 0.8204, 0.9272], ["Zr", 0.1431, 0.667, 0.6668], ["O", 0.4584, 0.0626, 0.8556], ["O", 0.5241, 0.531, 0.9597], ["O", 0.497, 0.9952, 0.9593], ["O", 0.4124, 0.7767, 0.8823], ["O", 0.1124, 0.245, 0.8681], ["Zr", 0.6645, 0.0883, 0.7502], ["O", 0.3402, 0.8517, 0.7983], ["O", 0.3165, 0.205, 0.855], ["O", 0.2078, 0.7045, 0.9161], ["O", 0.0454, 0.3892, 0.7936], ["O", 0.3239, 0.6661, 0.639], ["Zr", 0.0054, 0.6467, 0.93], ["O", 0.4532, 0.6451, 0.7982], ["O", 0.6402, 0.8115, 0.6397], ["O", 0.3373, 0.15, 0.9594], ["O", 0.8376, 0.2544, 0.903], ["Nb", 0.8069, 0.1025, 0.9242], ["Zr", 0.9187, 0.7416, 0.7713], ["Nb", 0.689, 0.1577, 0.6586], ["O", 0.0316, 0.8366, 0.9148], ["Nb", 0.3461, 0.4984, 0.9357], ["O", 0.9935, 0.5233, 0.9606], ["Zr", 0.8181, 0.4896, 0.6567], ["Nb", 0.7849, 0.3974, 0.8922], ["O", 0.7596, 0.7161, 0.7998], ["Zr", 0.302, 0.7968, 0.759], ["Nb", 0.0602, 0.7276, 0.8306]]}, "definitions": "The barrier for holes is the channel's valence edge less the insulator's, and that for electrons is the insulator's conduction edge less the channel's. By our own rule, the glass's valence edge passes over one filled level for every 20 anions, which in oxides usually puts it 0.2 to 0.7 eV under the highest, and with nitrogen can put it further. Its conduction edge passes over up to as many empty levels that are spread over fewer than ten atoms.", "run_times": ["r²SCAN and HSE06 on the channel's crystal (4 atoms): 11 s on 16 vCPUs (Intel Xeon).", "melt, quench and vibrations of the glass with PET-MAD, 6 runs (104 atoms): 1,375 to 3,407 s each on 4 vCPUs (AMD EPYC).", "r²SCAN relaxation of the glass in the DFT code, 6 runs (104 atoms): 131 to 710 s each on 16 vCPUs (AMD EPYC, Intel Xeon).", "levels of the glass in the DFT code, once with HSE06 and twice with dielectric-dependent PBE0, 6 runs (104 atoms): 234 to 483 s each on 16 vCPUs (AMD EPYC, Intel Xeon).", "melt and quench of the insulator on the channel with PET-MAD, 10 runs (281 atoms): 686 to 1,755 s each on 16 vCPUs (AMD EPYC, Intel Xeon).", "r²SCAN relaxation of the stack in the DFT code, 10 runs (371 atoms): 655 to 1,370 s each on 16 vCPUs (Intel Xeon)."]}